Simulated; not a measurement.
{"fragment": "AlH3(N(CH3)3)", "formula": "AlC3H12N", "covered_by": "CH2CHCH2*, 3 in the cell, or 2.9 a nm²", "face": "IrAl(110)", "about": "Part of a network of reactions for the thermal atomic layer deposition of IrAl on itself. The slab was cut from the crystal at rev-vdW-DF2's lattice (a = 3.006 Å), and is 6.5 Å thick, with its lowest 50% of atoms held and Al and Ir outermost. In rev-vdW-DF2 it had the lowest surface energy, by only 1 to 3%, of 8 endings of 5 low-index faces that aren't polar, each in its smallest cell, at chemical potentials midway between those of the film's equilibria with its two neighbouring solids. In rev-vdW-DF2's tests of this slab with Cl, CO and an adatom, a finer k-mesh than the energies' moved an energy of adsorption by up to 0.04 eV (2.2%), a wider cell (where the site was the same) by 0.02 eV (1.0%), and more held layers by 0.08 eV (4.1%), where the percentages are of those energies' mean size.", "method": "Plane-wave PAW DFT in our DFT code. rev-vdW-DF2 made the structures and vibrations, from starts that learned potentials proposed, and r²SCAN+rVV10, optB88-vdW and RPBE are single points on those structures. optB88-vdW is close kin to rev-vdW-DF2, so their agreement shows little. RPBE has no dispersion, so it binds large fragments too weakly, to the slab and to each other. A star marks what is adsorbed. Energies are electronic, with no zero-point energy unless they say so. PET-MAD ran with D3 dispersion. The slab is Al32Ir32, with its lowest 32 atoms held, in a cell of 1.02 nm² by 25 Å, with a dipole correction. Its k-mesh is 2×2 shifted for structures and 3×3 for energies, which are extrapolated from a Gaussian smearing of 0.2 eV. Each energy had a search for lower electronic states. rev-vdW-DF2's also tested for a magnet, and the other methods have spin only where it found one. In a bond or a structure the slab's atoms are marked (s) and the layer's (l), and z is from the slab's highest atom under the layer alone. Atoms count as bonded within 1.22 times the sum of their covalent radii plus 0.1 Å, and hollows of different stacking aren't told apart. Wavenumbers are with the slab held still, so by the reduced mass the stretch of a bond to one of its atoms is too low, by up to about half where that atom is much the lighter. The layer is held still too, so the stretch of a heavy atom's bond to one of its light atoms can be several times too low. The layer's copies are spectators, and whatever the equation names is added to them. Every structure has that same count, which stay whole on the slab but are arranged anew, and its energy is taken against the layer alone, as its own search arranged it, which needn't be the lowest way. What is added can squeeze the spectators into the rest of a small cell, which can cost more than on a wide face at this coverage. Only a metal atom that is added, bare or in a complex, may bond to spectators, and not if one of its ligands is their like. Any other bond to one counts as another species, and so as another step. Whether such a layer would form, or last at a process's temperature, isn't tested here.", "the_layer_alone_in_rev-vdW-DF2": {"copies_by_their_bonds": {"C to 1 Ir (×3)": 3}}, "known_errors": ["Against 9 binding energies of H, O and small molecules on Ru, Rh and Ir, derived from measurements, the mean absolute error was 0.33 eV (29% of the mean size) in rev-vdW-DF2, 0.49 (43%) in r²SCAN+rVV10, 0.33 (29%) in optB88-vdW and 0.29 (25%) in RPBE. In rev-vdW-DF2, all of them were too strong. RPBE's error is mostly that of NH₃ and two alkanes, which it binds too weakly or not at all. In rev-vdW-DF2, 7 differences between them of over 0.2 eV (0.61 on average) were 25% off, and 100% had the right sign. So rev-vdW-DF2 missed our pass mark (0.2 eV and 25%, with differences under 50% off and 85% right in sign). Trends between faces are barely tested. No measured case had a halogen, a precursor or a large ligand, or was on Mo or a compound.", "In all 26 whole reactions that were checked against tabulated enthalpies (of metal halides, carbonyls and RuO₄), all four methods put the way from the gaseous precursor to the film too far uphill, by a mean 1.6 to 1.9 eV a molecule (47% to 57% of the mean size). Their spread doesn't show this error, and how it's shared among the steps is unknown.", "That check is of clean faces. Among spectators only two values were checked, water's binding among O on Ru and CO's barrier to burning among O on Rh (with 0.44 of a layer, against the measured 0.5), and the mean absolute error was 0.18 eV (20% of the mean size) in rev-vdW-DF2, 0.33 (37%) in r²SCAN+rVV10, 0.18 (21%) in optB88-vdW and 0.27 (30%) in RPBE. These are too few for a pass.", "A lower arrangement may exist. A fragment that is no step's reactant has seldom had such a start.", "Of 161 random states and tops on covered faces, a search twice as long from another seed found one lower by over 0.1 eV for 29 (18%), by 1.12 eV at most, and only a higher one for 25. It found one for 1 of the 2 that had none.", "In 14 random cases with no spin in the narrower cells, VASP's r²SCAN+rVV10 gave the saddles' heights over their two ends within 0.008 eV of this program's on average (1.0% of their mean size), and 0.04 eV at worst."], "search": "The learned potential PET-MAD relaxed 56 starts, and then 32 changes to the lowest. The starts brought the free molecule down onto the layer or into a hole in it, or took its poses from the clean face, so a lower form may lie behind a barrier. Some were set aside, as it broke up (2 starts). Another learned potential relaxed the lowest again. DFT relaxed 5 of the proposed structures.", "reaction": "AlH3(N(CH3)3)(g) → AlH3(N(CH3)3)*", "its_energy_eV": {"covered": {"rev-vdW-DF2": -2.94, "r²SCAN+rVV10": -3.59, "optB88-vdW": -2.79, "RPBE": -1.51, "range": "2.08 eV, 77% of their mean size (0.80 eV without RPBE)", "signs": "agree"}, "clean": {"rev-vdW-DF2": -3.66, "r²SCAN+rVV10": -4.23, "optB88-vdW": -3.49, "RPBE": -2.75}}, "rise_from_the_clean_face_eV": {"rev-vdW-DF2": 0.73, "r²SCAN+rVV10": 0.64, "optB88-vdW": 0.7, "RPBE": 1.24, "range": "0.60 eV, 73% of their mean size (0.09 eV without RPBE)", "signs": "agree"}, "entrance": "PET-MAD pressed the molecule through the layer onto the slab and lifted it off in several ways, and DFT relaxed only the highest point of the lowest one or two, with the height of its centre held and springs that keep its bonds from stretching far, which can raise it. A point whose layer then moved by over 0.8 Å is passed over, so the easiest way in may be lower. It lay 3.1 Å from the slab, and at -0.54 eV against the free molecule in rev-vdW-DF2. So no clear barrier over the gas was seen, but the potential may hide one further in. The layer moved by up to 0.8 Å in that relaxation, so a point further in may lie higher.", "in_rev-vdW-DF2": {"bonded": "Al to 1 Al and 2 Ir; H to 1 Ir (×2)", "bonded_on_the_clean_face": "Al to 2 Al and 2 Ir; H to 1 Ir (×2)", "bonds_to_the_slab_Å": {"Al1–Ir(s)": [2.48, 2.51], "Al1–Al(s)": [2.72], "H15–Ir(s)": [1.67], "H17–Ir(s)": [1.65]}, "own_bonds_Å": {"Al1–N6": 2.08, "C2–N6": 1.48, "N6–C7": 1.48, "N6–C11": 1.49, "Al1–H15": 2.01, "Al1–H16": 1.62}, "bader_charge_e": 0.82, "bader_charges_e": {"Al1": 2.16, "C2": 0.28, "N6": -1.12, "C7": 0.28, "C11": 0.28}, "work_function_eV": {"the_layer_alone": 3.97, "with_it": 2.58}, "wavenumbers_cm-1": "61 76 80 131 161 187 220 257 272 282 290 348 361 381 415 427 499 570 649 711 742 816 982 990 1035 1080 1086 1212 1224 1233 1383 1388 1418 1421 1426 1437 1447 1450 1461 1735 1836 1946 2924 2926 2930 3006 3007 3020 3039 3046 3055", "to_the_nearest_spectators_Å": ["H10–H(l) 2.06", "H15–H(l) 2.30", "Al1–H(l) 2.99"], "structure_Å": "Al1 0.00 0.00 1.92; C2 1.36 0.34 4.47; H3 2.23 0.74 3.94; H4 0.60 1.13 4.57; H5 1.66 -0.02 5.47; N6 0.79 -0.78 3.68; C7 1.82 -1.82 3.48; H8 2.22 -2.16 4.45; H9 1.38 -2.67 2.94; H10 2.64 -1.41 2.86; C11 -0.35 -1.38 4.43; H12 0.01 -1.77 5.40; H13 -0.78 -2.20 3.84; H14 -1.12 -0.62 4.59; H15 1.84 0.70 1.53; H16 -1.08 0.84 2.79; H17 -0.15 -2.01 1.49; Al(s) -1.43 1.00 -0.16; Ir(s) -0.47 -1.46 -0.03; Ir(s) 1.27 0.95 -0.02; H(l) 4.11 -0.05 2.41; H(l) 2.60 2.61 2.56; H(l) -0.76 2.85 2.38"}, "doubts": ["Some of these results are doubtful; see the notes after them."], "notes_on_the_results": {"doubts": ["On PET-MAD 23 of 112 starts of AlH3(N(CH3)3)* on the clean face broke up, so it may split as it lands. Its state is only the lowest that stayed whole."]}, "run_times": ["a search for a fragment's layers with the learned potential PET-MAD (144 atoms): 3,051 s on 16 vCPUs (AMD EPYC).", "anneals by molecular dynamics, and relaxations with a learned potential, and not DFT (88 atoms): 95 s on one shared H100.", "relaxations with a learned potential, and not DFT, 2 runs (88 to 105 atoms): 1 to 2 s each on one shared H100.", "rev-vdW-DF2 relaxation of a slab in our DFT code, 10 runs (88 to 105 atoms): 91 to 1,130 s each on 16 vCPUs (AMD EPYC, Intel Xeon).", "rev-vdW-DF2 single point on a slab in our DFT code, with a search for lower electronic states, 6 runs (88 to 105 atoms): 20 to 283 s each on 16 vCPUs (AMD EPYC, Intel Xeon).", "a search for a fragment's poses with the learned potential PET-MAD (81 atoms): 1,036 s on 16 vCPUs (Intel Xeon).", "a search for a fragment's poses among spectators with the learned potential PET-MAD (105 atoms): 1,759 s on 16 vCPUs (Intel Xeon).", "r²SCAN+rVV10 single point on a slab in our DFT code, with a search for lower electronic states, 4 runs (88 to 105 atoms): 162 to 305 s each on 16 vCPUs (AMD EPYC, Intel Xeon).", "optB88-vdW single point on a slab in our DFT code, with a search for lower electronic states, 4 runs (88 to 105 atoms): 37 to 85 s each on 16 vCPUs (AMD EPYC, Intel Xeon).", "RPBE single point on a slab in our DFT code, with a search for lower electronic states, 4 runs (88 to 105 atoms): 39 to 60 s each on 16 vCPUs (AMD EPYC, Intel Xeon).", "rev-vdW-DF2 force constants of an adsorbate by finite differences in our DFT code, 3 runs (105 atoms): 304 to 1,032 s each on 16 vCPUs (AMD EPYC, Intel Xeon).", "rev-vdW-DF2 relaxation with a molecule's height held in our DFT code, with the learned potential PET-MAD choosing the steps, 2 runs (105 atoms): 100 to 102 s each on 16 vCPUs (AMD EPYC, Intel Xeon)."]}